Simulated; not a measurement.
{"formula": "TiN", "space_group": "Fm-3m", "property": "dilute substitutional solute", "of": {"solute": "Zr", "on_the_site_of": "Ti"}, "method": {"name": "r²SCAN supercell, relaxed in a fixed cell and corrected for its strain", "program": "dft", "known_error": "In pure non-magnetic metals, plain r²SCAN missed 22 measured heats of solution by 0.13 eV on average and up to 0.5, 32 changes of volume by 0.6 Å³ and up to 3.8, with transition metals' the worst, and 18 bindings with a vacancy by 0.07 eV and up to 0.2, and all three heats at saturation were 0.3 to 0.7 eV too high; no compound was checked."}, "notes": ["One atom of Zr took the place of one of Ti in a supercell of 72 atoms that repeats every 9.5 Å, and the atoms were relaxed in the fixed cell.", "No site between the atoms was calculated. Each relaxation kept its starting symmetry, so a lower form with less would have been missed. Zero-point motion and the entropy of vibrations are left out."], "caution": "Some of these results are doubtful; see the notes after them.", "values": {"replaces": "Ti", "heat_of_solution_from_its_element_eV": -2.31, "chemical_potential_of_the_replaced_atom_for_that_heat_from_its_element_eV": -2.86, "heat_of_solution_at_saturation_eV": 0.57, "change_of_volume_Å3_per_solute_atom": 5.8, "strongest_binding_with_a_neighbouring_vacancy_that_is_not_rare_at_that_chemical_potential_eV": 0.1, "that_vacancy_is_of": "Ti"}, "structure": {"cell": {"a": 4.232}, "sites": [["Ti", "4a", 0, 0, 0], ["N", "4b", 0.5, 0.5, 0.5]], "relaxed_in": "r²SCAN", "starting_structure": "a measured one from the Crystallography Open Database"}, "ground_state": {"method": "r²SCAN", "program": "dft", "energy_above_hull_meV_per_atom": 0, "magnetic_order": "none"}, "notes_on_the_results": {"notes": ["Its heat of solution on Ti is −2.31 eV, counted from ω-Zr (space group P6/mmm, lower in r²SCAN than its usual form), so dissolving it gives off heat. That is for the growth of the host that favours the solute most, with a chemical potential, counted from the element at 0 K, of −2.86 eV for Ti, in equilibrium with N₂ gas at 1000 K and 1 bar. At saturation the heat on Ti is 0.57 eV, with chemical potentials, counted from the elements at 0 K, of −0.99 eV for Zr and −0.97 eV for Ti, in equilibrium with solid ZrN from our own calculations. That heat depends on how stable solid ZrN really is, for which only a predicted structure was used. The higher that is, the less dissolves there. The other elements' sites weren't calculated, and may be cheaper.", "Relaxing moves the nearest atoms: 6 N by 0.06 Å outwards on average. By the cell's stress and the host's bulk modulus, each atom of Zr would swell the crystal by 5.8 Å³, or 62% of a mean atom's volume. For the fixed cell's strain, 0.03 eV has been taken off its energy there. For so large a misfit, larger cells changed the heats by up to 0.2 eV in our tests. The Zr has next to no moment.", "Its binding energy with a vacancy of Ti at 2.99 Å is 0.10 eV, so they attract. There the Zr, which is on Ti, moves 0.08 Å towards the empty site. With other neighbours it is −0.04 eV for N at 2.12 Å. Each is counted from the solute and the vacancy in cells of their own, with every cell corrected for its strain. A lone vacancy takes 0.17 eV on Ti and 2.02 eV on N, in the growth for which the heat of solution is given. A kind that takes over 0.3 eV more than the cheapest is rare, and its binding doesn't count."]}, "run_times": {"this_property": ["Choice of a supercell: 6 s on 16 vCPUs (Intel Xeon).", "r²SCAN single point, 3 runs (2 atoms, 7,776 k-points): 40 to 46 s each on 4 vCPUs (Intel Xeon), summing to 2.1 min.", "r²SCAN single point, 12 runs: from 24 s (71 atoms, 3×3×3 k-mesh, spin-polarised) to 6.3 min (71 atoms, 6×6×6 k-mesh) on 16 vCPUs (AMD EPYC), summing to 24 min.", "r²SCAN relaxation in a fixed cell, 10 runs (3×3×3 k-mesh): from 18 s (72 atoms, 4 steps) to 1.7 min (71 atoms, 6 steps) on 16 vCPUs (AMD EPYC), summing to 7.4 min.", "Together these used 8.6 vCPU-hours.", "Its runs, timed or not, include those on the perfect crystal, but not any shared ones behind its elements' energies and its competing phases."]}}